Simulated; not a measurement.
{"formula": "Ba5In2", "space_group": "Ibam", "property": "a calculation that gave no result", "of": {"calculation": "the spins' linear response", "settings": {"transition": "Curie", "functional": "r2SCAN"}}, "method": {"name": "the spins' linear response, for the crystal as relaxed in r²SCAN", "program": "dft"}, "caution": "The crystal's structure or ground state is in some doubt; see the notes after the results.", "structure": {"cell": {"a": 8.815, "b": 17.822, "c": 8.202}, "sites": [["Ba", "4a", 0, 0, 0.25], ["Ba", "8g", 0, 0.2331, 0.25], ["Ba", "8j", 0.1468, 0.4185, 0], ["In", "8j", 0.2445, 0.6216, 0]], "relaxed_in": "r²SCAN", "starting_structure": "a calculated one from the Alexandria database"}, "ground_state": {"method": "r²SCAN", "program": "dft", "energy_above_hull_meV_per_atom": 8, "magnetic_order": "ferrimagnetic", "kind_of_order_is_decided_in_this_method": false}, "notes_on_the_results": {"notes": ["The calculation in r²SCAN gave no ordering temperature. The response couldn't be completed, as happens where a moment dies on the finer mesh or the state is unstable, so there are no values.", "The remaining notes are on the crystal's structure and ground state.", "The magnetic order is undecided, since the lowest states are too close to rank with confidence. DFT often gives a metal weak moments that the real one lacks, so this one's may not be real."]}, "run_times": {"this_calculation": ["r²SCAN single point (14 atoms, 32 k-points, spin-polarised, light settings): 36 s on 4 vCPUs (AMD EPYC).", "r²SCAN single point with exchange couplings, stopped by an error (14 atoms, 128 k-points, spin-polarised): 2.2 min on 16 vCPUs (AMD EPYC).", "Together these used 38 vCPU-minutes."]}}